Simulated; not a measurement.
{"material": "TiRu on GaN(0001)", "family": "contacts to nitride semiconductors", "design": {"semiconductor": "GaN", "face": "(0001)", "contact": "TiRu"}, "name": "TiRu on GaN(0001)", "semiconductor": "GaN", "semiconductor_face": "(0001)", "contact": "TiRu", "contact_structure": "relaxed from COD 1537946", "contact_space_group": "Pm-3m", "spin": "none, so any magnetic order is left out", "terminating_element": null, "segregated_element": null, "method": "Periodic cells of alternating semiconductor and contact, each with two interfaces and its own orientation of the contact, which takes the strain. The learned potential PET-MAD chose each cell's endings and arrangement. Our DFT code then relaxed all but the semiconductor's middle in r²SCAN (PAW, 480 eV). A barrier joins r²SCAN's Fermi level to the bulk's HSE06 band edges through the electrostatic potential in that middle, with spin–orbit coupling in the valence edge. It is the named face's, and the interface energy is the mean of that face's and the opposite one's. The interface energy is against the bulk semiconductor and the strained contact, whose strain energy is the learned potential's, at the chemical potentials given, which are in the middle of any range that is left free, and against the pure element for any added atoms. That with no reservoir has each cell at the potentials that favour it least, of those that the two crystals allow. A relaxation has settled once its forces are under 0.12 eV/Å and the next step promises under 0.03 eV, or once they are under 0.35 eV/Å and two steps have gained under 0.03 eV.", "check_against_measurements": {"summary": "This method failed its comparison with measurements on such contacts. Against published electron barriers of 13 contacts on GaN and AlN, it was 1.16 eV off (root mean square), though studies of n-type and p-type layers differ by more than that among themselves. Within one study, the difference between two contacts was 1.00 eV off, which is worse than the 0.42 eV of predicting none. AlGaN₂, BN, most compounds and interface energies are unchecked. That comparison came before the search was made to favour stoichiometric faces, and a rerun of most of its cases was still worse than predicting none. The calculated gaps of GaN and AlN are 3.15 and 5.61 eV, against a measured 3.43 (Liu et al., MRS Proceedings) and 6.02 (Physical Review B 82, 075208, 2010). So these values are this method's, and aren't known to be a real contact's.", "properties": {}}, "notes": ["with one cell, the barrier is that of the arrangement found, and another search could give a different one", "on this polar face the barrier is rough, as the potential's slope in the semiconductor's middle is followed in a straight line to the face", "every interface is clean and at 0 K; the search lets the outer 3 to 4 Å of each crystal mix, which for a reactive metal can take up most or all of the contact, as that may be only 11 Å thick", "the search is short and can miss the lowest arrangement, and the barriers have no image lowering or band bending", "the k-mesh is shifted to leave out the zone's centre, so states at a band's very edge aren't sampled; a negative barrier means that the Fermi level lies in the band, and its size is rough", "VASP supplied the band edges' small steps from the k-mesh to the true extrema, and the spin–orbit shift", "in choosing the cells, any more or less N than a stoichiometric face has was priced at whichever end of the semiconductor's range of chemical potentials favours it least", "the search could add or remove outer atoms, so the element that meets the contact needn't be the one that usually ends this face"], "caution": "Some of these results are doubtful; see the notes after them.", "electron_barrier_eV": 0.46, "hole_barrier_eV": 2.69, "hse06_band_gap_eV": 3.15, "interface_energy_J_per_m2": 1.9, "interface_energy_with_no_reservoir_J_per_m2": 3.04, "values_are": "means over the cells", "cells_without_a_result": 0, "barrier_standard_error_eV": 0.27, "barrier_standard_error_is": "from the 0.27 eV by which such a contact's cells usually scatter", "chemical_potentials_against_the_elements_eV": {"Ga": -0.65, "N": -0.65, "Ti": -0.85, "Ru": -0.85}, "cells": [{"contact_face": "(111)", "contact_strains_percent": [-2.7, -2.7], "area_angstrom2": 61.6, "formula": "Ga55N62Ru27Ti32", "electron_barrier_eV": 0.46, "hole_barrier_eV": 2.69, "interface_energy_J_per_m2": 1.9, "rough_electron_barrier_at_the_opposite_face_eV": 0.87, "k_mesh": [4, 4, 1], "largest_force_eV_per_angstrom": 0.237, "relaxation_settled": true, "thickest_mixed_layer_angstrom": 1.1, "contact_atoms": 59, "contact_atoms_over_3.6_angstrom_from_the_semiconductors": 34, "structure_from_the_learned_potential": {"lattice_angstrom": [[-1.594, 8.284, 0.0], [-6.377, -5.523, 0.0], [-2.131, -2.728, 35.718]], "species": ["Ru", "Ru", "Ru", "Ru", "Ti", "Ti", "Ti", "Ti", "Ru", "Ru", "Ru", "Ru", "Ti", "Ti", "Ti", "Ti", "N", "N", "N", "N", "N", "N", "N", "Ga", "Ga", "Ga", "Ga", "Ga", "Ga", "N", "N", "N", "N", "N", "N", "N", "Ga", "Ga", "Ga", "Ga", "Ga", "Ga", "Ga", "N", "N", "N", "N", "N", "N", "N", "Ga", "Ga", "Ga", "Ga", "Ga", "Ga", "Ga", "N", "N", "N", "N", "N", "N", "N", "Ga", "Ga", "Ga", "Ga", "Ga", "Ga", "Ga", "N", "N", "N", "N", "N", "N", "N", "Ga", "Ga", "Ga", "Ga", "Ga", "Ga", "Ga", "N", "N", "N", "N", "N", "N", "N", "Ga", "Ga", "Ga", "Ga", "Ga", "Ga", "Ga", "N", "N", "N", "N", "N", "N", "N", "Ga", "Ga", "Ga", "Ga", "Ga", "Ga", "Ga", "Ga", "N", "N", "N", "Ga", "Ga", "N", "Ga", "N", "Ga", "N", "Ga", "N", "Ga", "N", "Ti", "N", "N", "Ti", "Ti", "Ti", "N", "N", "N", "Ru", "Ru", "Ru", "Ti", "Ti", "Ti", "Ti", "Ru", "Ru", "Ru", "Ru", "Ti", "Ti", "Ti", "Ti", "Ru", "Ru", "Ru", "Ru", "Ti", "Ti", "Ti", "Ti", "Ru", "Ru", "Ru", "Ru", "Ti", "Ti", "Ti", "Ti", "Ru", "Ru", "Ru", "Ru", "Ti", "Ti", "Ti", "Ti"], "cartesian_positions_angstrom": [[-5.928, 0.369, -15.013], [-5.109, -3.78, -14.982], [-1.902, -0.997, -14.953], [-2.761, 3.098, -14.924], [-5.129, 2.651, -14.087], [-4.262, -1.454, -14.023], [-1.99, 5.457, -14.006], [-1.198, 1.244, -13.974], [-6.689, -1.936, -13.285], [-4.339, 5.0, -13.196], [-7.498, 2.203, -13.166], [-3.538, 0.782, -13.086], [-5.984, 0.309, -12.41], [-4.989, -3.754, -12.263], [-3.231, 3.126, -11.96], [-1.594, -0.973, -11.448], [-7.821, 2.865, -11.044], [-3.248, 5.35, -11.053], [-3.22, 0.006, -10.929], [-1.672, 2.79, -10.719], [-4.632, 2.767, -10.58], [-4.811, -2.837, -10.543], [-6.32, 0.043, -10.532], [-1.584, 4.658, -10.09], [-6.348, 1.945, -10.053], [-4.705, -0.974, -10.05], [-6.505, -3.685, -10.016], [-4.731, 4.635, -9.957], [-3.154, 1.635, -9.875], [-1.609, 4.614, -8.149], [-6.381, 1.889, -8.123], [-4.755, -0.918, -8.114], [-6.411, -3.69, -8.106], [-4.755, 4.614, -8.056], [-1.59, -0.923, -8.132], [-3.182, 1.798, -8.008], [-6.366, 0.02, -7.508], [-4.792, -2.764, -7.467], [-0.056, -0.027, -7.473], [-3.167, 5.588, -7.461], [-1.6, 2.787, -7.437], [-4.785, 2.766, -7.433], [-3.13, -0.072, -7.421], [-4.787, -2.762, -5.521], [-6.377, 0.004, -5.545], [-3.19, -0.008, -5.48], [-4.782, 2.762, -5.499], [0.004, 0.003, -5.511], [-1.591, 2.769, -5.504], [-3.181, 5.52, -5.504], [-6.374, -3.686, -4.869], [-1.589, 4.611, -4.869], [-4.79, -0.92, -4.871], [-6.381, 1.841, -4.873], [-1.587, -0.923, -4.864], [-3.187, 1.837, -4.866], [-4.778, 4.608, -4.871], [-6.377, -3.682, -2.917], [-1.594, 4.602, -2.917], [-4.783, -0.92, -2.917], [-6.377, 1.841, -2.917], [-1.594, -0.92, -2.917], [-3.188, 1.841, -2.917], [-4.783, 4.602, -2.917], [-4.783, -2.761, -2.277], [-6.377, 0.0, -2.277], [-3.188, 0.0, -2.277], [-4.783, 2.761, -2.277], [0.0, 0.0, -2.277], [-1.594, 2.761, -2.277], [-3.188, 5.522, -2.277], [-4.783, -2.761, -0.32], [-6.377, 0.0, -0.32], [-3.188, 0.0, -0.32], [-4.783, 2.761, -0.32], [0.0, 0.0, -0.32], [-1.594, 2.761, -0.32], [-3.188, 5.522, -0.32], [-6.377, -3.682, 0.32], [-1.594, 4.602, 0.32], [-4.783, -0.92, 0.32], [-6.377, 1.841, 0.32], [-1.594, -0.92, 0.32], [-3.188, 1.841, 0.32], [-4.783, 4.602, 0.32], [-6.377, -3.682, 2.277], [-1.594, 4.602, 2.277], [-4.783, -0.92, 2.277], [-6.377, 1.841, 2.277], [-1.594, -0.92, 2.277], [-3.188, 1.841, 2.277], [-4.783, 4.602, 2.277], [-4.783, -2.761, 2.917], [-6.377, 0.0, 2.917], [-3.188, 0.0, 2.917], [-4.783, 2.761, 2.917], [0.0, 0.0, 2.917], [-1.594, 2.761, 2.917], [-3.188, 5.522, 2.917], [-4.821, -2.76, 4.934], [-6.367, -0.007, 4.941], [-3.191, -0.067, 4.838], [-4.808, 2.786, 4.858], [0.01, 0.044, 4.913], [-1.601, 2.738, 4.943], [-3.166, 5.528, 4.912], [-6.392, -3.668, 5.653], [-1.586, 4.58, 5.297], [-4.763, -0.94, 5.569], [-6.39, 1.855, 5.508], [-1.559, -0.897, 5.492], [-3.239, 1.781, 5.537], [-4.797, 4.641, 5.478], [-4.536, 2.747, 7.615], [-1.514, -0.815, 7.466], [-6.265, 1.894, 7.484], [-4.687, 4.65, 7.458], [-3.063, 0.382, 7.643], [-1.494, 8.241, 8.224], [-3.182, 2.027, 8.739], [-3.193, 5.652, 8.196], [-6.374, -3.623, 7.753], [-4.67, -2.777, 8.302], [-4.615, -0.895, 7.606], [-6.028, 0.161, 8.342], [-1.4, 4.823, 8.448], [-1.461, 2.914, 8.741], [-3.42, 5.973, 10.076], [-4.0, 1.865, 10.458], [-1.45, 7.822, 10.224], [-5.564, 0.573, 10.357], [-3.378, -1.464, 10.639], [-1.366, 5.823, 10.425], [-6.249, -4.073, 10.713], [-4.747, -2.828, 10.321], [-1.451, 2.47, 10.661], [-4.634, 3.39, 11.489], [-6.347, 2.173, 11.728], [-2.435, 0.822, 11.87], [-3.257, 4.921, 11.853], [-0.878, -0.915, 12.432], [-4.189, -3.545, 12.389], [-5.026, 0.133, 12.427], [-1.542, 3.199, 12.474], [-4.081, 2.697, 13.378], [-0.91, 5.485, 13.454], [-3.256, -1.452, 13.444], [-0.029, 1.303, 13.468], [-6.43, 2.248, 14.35], [-3.28, 5.008, 14.382], [-5.655, -1.917, 14.391], [-2.497, 0.861, 14.353], [-4.055, -3.738, 15.289], [-0.873, -0.97, 15.294], [-4.864, 0.395, 15.272], [-1.676, 3.152, 15.287], [-0.877, 5.465, 16.188], [-4.067, 2.697, 16.204], [-0.076, 1.312, 16.199], [-3.265, -1.437, 16.203], [-6.447, 2.238, 17.109], [-3.267, 4.999, 17.117], [-5.656, -1.902, 17.108], [-2.475, 0.862, 17.12], [-1.676, 3.151, 18.022], [-4.859, 0.397, 18.023], [-0.876, -0.974, 18.022], [-4.061, -3.743, 18.022], [-0.875, 5.456, 18.927], [-4.069, 2.691, 18.956], [-0.07, 1.323, 18.94], [-3.268, -1.436, 18.952], [-2.478, 0.843, 19.909], [-5.645, -1.907, 19.85], [-3.28, 5.017, 19.844], [-6.454, 2.242, 19.844]]}, "structure_relaxed_in_r2scan": {"lattice_angstrom": [[-1.594, 8.284, 0.0], [-6.377, -5.523, 0.0], [-2.025, -2.763, 35.448]], "species": ["Ru", "Ru", "Ru", "Ru", "Ti", "Ti", "Ti", "Ti", "Ru", "Ru", "Ru", "Ru", "Ti", "Ti", "Ti", "Ti", "N", "N", "N", "N", "N", "N", "N", "Ga", "Ga", "Ga", "Ga", "Ga", "Ga", "N", "N", "N", "N", "N", "N", "N", "Ga", "Ga", "Ga", "Ga", "Ga", "Ga", "Ga", "N", "N", "N", "N", "N", "N", "N", "Ga", "Ga", "Ga", "Ga", "Ga", "Ga", "Ga", "N", "N", "N", "N", "N", "N", "N", "Ga", "Ga", "Ga", "Ga", "Ga", "Ga", "Ga", "N", "N", "N", "N", "N", "N", "N", "Ga", "Ga", "Ga", "Ga", "Ga", "Ga", "Ga", "N", "N", "N", "N", "N", "N", "N", "Ga", "Ga", "Ga", "Ga", "Ga", "Ga", "Ga", "N", "N", "N", "N", "N", "N", "N", "Ga", "Ga", "Ga", "Ga", "Ga", "Ga", "Ga", "Ga", "N", "N", "N", "Ga", "Ga", "N", "Ga", "N", "Ga", "N", "Ga", "N", "Ga", "N", "Ti", "N", "N", "Ti", "Ti", "Ti", "N", "N", "N", "Ru", "Ru", "Ru", "Ti", "Ti", "Ti", "Ti", "Ru", "Ru", "Ru", "Ru", "Ti", "Ti", "Ti", "Ti", "Ru", "Ru", "Ru", "Ru", "Ti", "Ti", "Ti", "Ti", "Ru", "Ru", "Ru", "Ru", "Ti", "Ti", "Ti", "Ti", "Ru", "Ru", "Ru", "Ru", "Ti", "Ti", "Ti", "Ti"], "cartesian_positions_angstrom": [[-6.122, 0.448, -15.042], [-5.323, -3.726, -15.029], [-2.11, -0.932, -14.995], [-2.939, 3.161, -14.944], [-5.327, 2.706, -14.013], [-4.461, -1.372, -14.121], [-2.186, 5.546, -14.014], [-1.381, 1.279, -14.016], [-6.904, -1.892, -13.36], [-4.58, 5.019, -13.306], [-7.642, 2.282, -13.101], [-3.757, 0.851, -13.073], [-6.175, 0.286, -12.422], [-5.23, -3.557, -12.361], [-3.109, 3.273, -12.112], [-1.575, -0.959, -10.39], [-7.917, 2.817, -10.817], [-3.237, 5.424, -10.799], [-3.193, -0.001, -10.762], [-1.692, 2.792, -10.634], [-4.643, 2.772, -10.601], [-4.851, -2.821, -10.556], [-6.355, 0.043, -10.519], [-1.595, 4.63, -10.032], [-6.308, 1.947, -10.061], [-4.745, -0.962, -10.07], [-6.513, -3.668, -9.974], [-4.802, 4.59, -9.996], [-3.188, 1.738, -9.903], [-1.597, 4.612, -8.076], [-6.37, 1.876, -8.097], [-4.766, -0.926, -8.094], [-6.41, -3.687, -8.055], [-4.78, 4.611, -8.046], [-1.582, -0.927, -8.289], [-3.182, 1.812, -7.991], [-6.36, 0.018, -7.49], [-4.793, -2.762, -7.457], [-0.024, -0.021, -7.489], [-3.184, 5.554, -7.486], [-1.605, 2.78, -7.418], [-4.783, 2.769, -7.431], [-3.158, -0.049, -7.465], [-4.79, -2.765, -5.502], [-6.37, 0.006, -5.521], [-3.177, -0.016, -5.508], [-4.782, 2.763, -5.486], [-0.01, -0.008, -5.525], [-1.596, 2.77, -5.48], [-3.186, 5.534, -5.521], [-6.379, -3.688, -4.872], [-1.59, 4.615, -4.875], [-4.784, -0.922, -4.876], [-6.381, 1.841, -4.875], [-1.59, -0.924, -4.862], [-3.189, 1.833, -4.872], [-4.781, 4.608, -4.875], [-6.377, -3.682, -2.917], [-1.594, 4.602, -2.917], [-4.783, -0.92, -2.917], [-6.377, 1.841, -2.917], [-1.594, -0.92, -2.917], [-3.188, 1.841, -2.917], [-4.783, 4.602, -2.917], [-4.783, -2.761, -2.277], [-6.377, 0.0, -2.277], [-3.188, 0.0, -2.277], [-4.783, 2.761, -2.277], [0.0, 0.0, -2.277], [-1.594, 2.761, -2.277], [-3.188, 5.522, -2.277], [-4.783, -2.761, -0.32], [-6.377, 0.0, -0.32], [-3.188, 0.0, -0.32], [-4.783, 2.761, -0.32], [0.0, 0.0, -0.32], [-1.594, 2.761, -0.32], [-3.188, 5.522, -0.32], [-6.377, -3.682, 0.32], [-1.594, 4.602, 0.32], [-4.783, -0.92, 0.32], [-6.377, 1.841, 0.32], [-1.594, -0.92, 0.32], [-3.188, 1.841, 0.32], [-4.783, 4.602, 0.32], [-6.377, -3.682, 2.277], [-1.594, 4.602, 2.277], [-4.783, -0.92, 2.277], [-6.377, 1.841, 2.277], [-1.594, -0.92, 2.277], [-3.188, 1.841, 2.277], [-4.783, 4.602, 2.277], [-4.783, -2.761, 2.917], [-6.377, 0.0, 2.917], [-3.188, 0.0, 2.917], [-4.783, 2.761, 2.917], [0.0, 0.0, 2.917], [-1.594, 2.761, 2.917], [-3.188, 5.522, 2.917], [-4.808, -2.763, 4.865], [-6.378, -0.012, 4.873], [-3.197, -0.001, 4.861], [-4.78, 2.759, 4.861], [0.002, 0.025, 4.856], [-1.592, 2.765, 4.911], [-3.165, 5.514, 4.874], [-6.385, -3.683, 5.566], [-1.571, 4.6, 5.574], [-4.778, -0.929, 5.515], [-6.386, 1.838, 5.458], [-1.591, -0.907, 5.466], [-3.191, 1.834, 5.533], [-4.795, 4.614, 5.447], [-4.853, 2.865, 8.026], [-1.578, -0.914, 7.376], [-6.385, 1.846, 7.381], [-4.82, 4.654, 7.367], [-3.122, -0.025, 8.196], [-1.601, 8.176, 8.099], [-3.193, 1.834, 7.498], [-3.233, 5.533, 7.999], [-6.401, -3.716, 7.601], [-4.782, -2.766, 8.174], [-4.755, -0.949, 7.46], [-6.198, 0.08, 8.141], [-1.531, 4.616, 7.604], [-1.648, 2.754, 8.23], [-3.347, 5.872, 9.853], [-4.081, 1.849, 10.157], [-1.583, 7.901, 10.126], [-5.671, 0.604, 10.164], [-3.335, -1.508, 10.44], [-1.399, 5.931, 10.366], [-6.413, -3.966, 10.448], [-4.843, -2.77, 10.167], [-1.768, 2.448, 10.223], [-4.674, 3.377, 11.232], [-6.382, 2.257, 11.509], [-2.514, 0.804, 11.567], [-3.384, 4.882, 11.639], [-0.945, -0.877, 12.198], [-4.276, -3.506, 12.153], [-5.116, 0.12, 12.14], [-1.655, 3.228, 12.16], [-4.155, 2.696, 13.14], [-1.0, 5.495, 13.2], [-3.361, -1.417, 13.216], [-0.124, 1.373, 13.18], [-6.533, 2.256, 14.072], [-3.36, 5.053, 14.152], [-5.774, -1.886, 14.104], [-2.588, 0.896, 14.066], [-4.156, -3.715, 15.019], [-0.965, -0.931, 15.036], [-4.956, 0.42, 15.002], [-1.774, 3.184, 14.999], [-0.965, 5.502, 15.919], [-4.163, 2.731, 15.913], [-0.172, 1.346, 15.913], [-3.365, -1.401, 15.921], [-6.542, 2.271, 16.831], [-3.36, 5.033, 16.845], [-5.754, -1.87, 16.828], [-2.568, 0.897, 16.832], [-1.77, 3.185, 17.736], [-4.948, 0.437, 17.743], [-0.973, -0.941, 17.737], [-4.156, -3.714, 17.746], [-0.966, 5.489, 18.651], [-4.161, 2.727, 18.668], [-0.165, 1.352, 18.638], [-3.367, -1.411, 18.652], [-2.575, 0.877, 19.594], [-5.746, -1.847, 19.562], [-3.356, 5.042, 19.579], [-6.544, 2.247, 19.557]]}}], "notes_on_the_results": {"notes": ["in cell 1 the two interfaces together hold much more N than the semiconductor's formula gives, as the search could add and remove atoms; a real contact with less N to draw on could have another barrier", "the search could add or remove atoms at the chemical potentials given, as if from a reservoir, and the interface energy includes what that gained; had the two crystals been their only source, with pure elements left over, the same cells would give 3.04 J/m², or less if those elements reacted in turn"]}, "run_times": ["structure search with the learned potential PET-MAD (176 atoms): 681 s on 16 vCPUs (Intel Xeon).", "r²SCAN relaxation in our DFT code (176 atoms): 1,005 s on 16 vCPUs (AMD EPYC).", "r²SCAN single point in our DFT code (176 atoms): 1,004 s on 16 vCPUs (AMD EPYC)."]}